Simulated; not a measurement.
{"formula": "FeCo3", "space_group": "Fm-3m", "property": "core-level shift in X-ray photoemission", "of": {"line": "Co 2p", "reference": "CoTe₂, in space group 164"}, "method": {"name": "r²SCAN without spin–orbit coupling, with a core electron lifted to the Fermi level on one atom in a supercell of 32 atoms, and the valence electrons relaxed (ΔSCF). Our own script subtracts the reference crystal's result", "program": "VASP 6.6.1", "known_error": "Our only tests on magnets were ten lines of Fe, Co, Ni, NiO, Co₃Sn₂S₂, CuBi₂O₄ and VN (to which r²SCAN gives moments), of which divalent Cu's lay 1.5 eV below the measured one, and the others from 0.7 below to 0.4 above, while in ionic oxides without moments most lines were about 1 eV too high."}, "notes": ["The sites of Co are numbered as the structure lists them, and a value without a site is the mean over its atoms.", "A positive shift is a higher binding energy than the reference's. The initial-state part is from the level's depth in the ground state, and the screening part is positive where the hole is screened less well than in the reference. Satellites, vibrations and surfaces are left out.", "The level's depth is from the crystal's own cell, and the screening part from two runs of the supercell with the same settings, with the hole and without. There the hole's atom is a species of its own, and the others may have softer PAW files.", "The reference was calculated at its structure as relaxed in r²SCAN+rVV10.", "The remaining notes are on the crystal's structure and ground state.", "r²SCAN puts the magnetic metals Cr, Fe and Co too low in energy beside many of their compounds, so one that has been made can seem unstable, most of all where that element is among its competing phases.", "r²SCAN can give a metal moments that are too large, or that the real one lacks, and can choose the wrong order."], "values": {"binding_energy_from_the_fermi_level_eV": 778.68, "binding_energy_shift_eV": 0.62, "initial_state_part_eV": 1.27, "screening_part_eV": -0.65, "binding_energy_from_the_fermi_level_by_site_eV": {"Co1": 778.58, "Co2": 778.73}, "binding_energy_shift_by_site_eV": {"Co1": 0.52, "Co2": 0.67}, "initial_state_part_by_site_eV": {"Co1": 1.41, "Co2": 1.21}, "screening_part_by_site_eV": {"Co1": -0.89, "Co2": -0.54}, "counted_from": "the Fermi level", "reference_counted_from": "the Fermi level"}, "structure": {"cell": {"a": 5.634}, "sites": [["Fe", "4a", 0, 0, 0], ["Co", "4b", 0.5, 0.5, 0.5], ["Co", "8c", 0.25, 0.25, 0.25]], "relaxed_in": "r²SCAN", "starting_structure": "an ordered model of a disordered alloy, made by putting other elements into a structure from the Materials Project or the Crystallography Open Database and relaxing it with the learned potential PET-OMat"}, "ground_state": {"method": "r²SCAN", "program": "our DFT code", "energy_above_hull_meV_per_atom": 29, "magnetic_order": "ferromagnetic"}, "notes_on_the_results": {"notes": ["The spins were started in the crystal's ferromagnetic order. The reference, CoTe₂, is calculated with no moments allowed, so any shift includes what the moments themselves do. The calculated moment on Co, if it is real, would split the line into a multiplet. That is left out, since the level is averaged over both spins, so a spectrum's tallest peak may lie elsewhere. The hole changes its atom's valence moment from 2.1 to 0.7 μB at Co1 and from 2.0 to 0.7 μB at Co2. A real line then has satellites, and this is the energy of its best screened part."]}, "run_times": {"this_property": ["VASP, r²SCAN ground state with its core levels, 2 runs: 96 s (4 atoms, 17×17×17 k-mesh, spin-polarised) and 1.9 min (3 atoms, 3,600 k-points) on 16 vCPUs (AMD EPYC).", "VASP, r²SCAN ΔSCF core-level binding energy from a ground state and a core-hole run, 3 runs: from 12 min (32 atoms, 4×4×4 k-mesh, spin-polarised) to 18 min (54 atoms, 25 k-points) on 16 vCPUs (AMD EPYC), summing to 42 min.", "Together these used 12 vCPU-hours.", "Its runs, timed or not, include those on its reference."]}}